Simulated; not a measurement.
{"series": "H₂ splitting across Hf–O in amorphous films", "what_changes": "the film", "about": "These values are gathered from the members' own records, and the series may have further members that aren't given here. A pair of members is compared in the methods that have both. The methods disagree on it if two put it in opposite orders, each by more than any stated margin, and it's otherwise too close to tell if one is within that margin. Signs are counted likewise. A percentage is null where the mean size is within the margin. Agreement between methods doesn't show that they're right.", "quantities": [{"quantity": "the lowest top over the free gas, in eV", "methods_and_checks": ["Plane-wave PAW DFT in VASP 6.6.1, at Γ, in periodic amorphous cells with no surface, which a learned potential quenched or annealed and DFT relaxed. The learned potential PET-MAD searched the bonds, and r²SCAN+rVV10 repeated a few. The other methods are single points at its structures. A molecule H–Y splits across a bond M–X, to give M–Y and X–H. It reacts, with no second one to help it, and energies have no zero-point term. A top is a path's highest saddle, and its barrier counts from the lowest minimum found before it, inside the film. A lowest value is among the few bonds that DFT repeated, and a typical one is a mean over about three near the potential's median. Energies over the free gas include the strain of making room in a cell of fixed volume, which a surface would spare, and which can outweigh the bonds' own energies in a dense film or for a large molecule. At a metal, Y usually ends among several cations, of which M is only one and needn't be the nearest, so a film's different bonds can give much the same products. In a silicate X may have no second Si, so that the reaction there cuts no bridge between two Si. These reactions missed our thin check against measurements: the lowest energies of reaction were about 1.1 eV (530%) too low, the measured ones lay between our lowest and typical ones, and one of three orders was wrong. In small molecules all four functionals put such tops about 0.2 eV (15%) under CCSD(T)'s, so their agreement doesn't bound the error. A typical value is also unsure by about 0.2 eV (11 to 27%), from the choice of bonds. In films with a metal, a harder search moved values by up to 0.4 eV (about half their size), and a large molecule's typical ones by far more."], "members": [{"member": "amorphous HfAl₂O₅", "note": "M and X stay bonded.", "r²SCAN+rVV10": 1.3, "r²SCAN": 1.43, "rev-vdW-DF2": 1.34, "PBE0-D3(BJ)": 1.19}, {"member": "amorphous HfO₂", "note": "M and X stay bonded. The path's stretches weren't all joined by saddles' own descents, so it may have a further hump.", "r²SCAN+rVV10": 0.6, "r²SCAN": 0.74, "rev-vdW-DF2": 0.7, "PBE0-D3(BJ)": 0.56}, {"member": "amorphous HfSiO₄", "note": "M and X stay bonded.", "r²SCAN+rVV10": 0.95, "r²SCAN": 1.06, "rev-vdW-DF2": 1.0, "PBE0-D3(BJ)": 0.91}, {"member": "amorphous Hf₂Si₂O₅N₂", "note": "M and X stay bonded. The path's own end is only 0.13 eV under its top, so the way on to the products' lowest form may pass higher.", "r²SCAN+rVV10": 0.68, "r²SCAN": 0.82, "rev-vdW-DF2": 0.78, "PBE0-D3(BJ)": 0.68}, {"member": "amorphous La₂Hf₂O₇", "note": "By the potential, the molecule splits at another bond first at 3 of 16 random bonds, so it may have easier ways to react. It isn't known whether the film goes back to what it was once the gas is taken away.", "r²SCAN+rVV10": 0.52, "r²SCAN": 0.66, "rev-vdW-DF2": 0.61, "PBE0-D3(BJ)": 0.5}], "agreement": {"margin": 0.1, "all methods": {"on_each_member's_sign": {"agree": 5, "disagree": 0}, "on_each_pair's_order": {"agree": 8, "disagree": 0, "too_close_to_tell": 2}}, "r²SCAN against r²SCAN+rVV10": {"on_each_member's_sign": {"agree": 5, "disagree": 0}, "on_each_pair's_order": {"agree": 8, "disagree": 0, "too_close_to_tell": 2}, "mean_difference": 0.132, "mean_absolute_difference_as_percent_of_the_mean_size": 16.3, "mean_absolute_difference_in_changes_between_members_as_percent_of_their_mean_size": 3.7}, "rev-vdW-DF2 against r²SCAN+rVV10": {"on_each_member's_sign": {"agree": 5, "disagree": 0}, "on_each_pair's_order": {"agree": 8, "disagree": 0, "too_close_to_tell": 2}, "mean_difference": 0.076, "mean_absolute_difference_as_percent_of_the_mean_size": 9.4, "mean_absolute_difference_in_changes_between_members_as_percent_of_their_mean_size": 8.9}, "PBE0-D3(BJ) against r²SCAN+rVV10": {"on_each_member's_sign": {"agree": 5, "disagree": 0}, "on_each_pair's_order": {"agree": 8, "disagree": 0, "too_close_to_tell": 2}, "mean_difference": -0.042, "mean_absolute_difference_as_percent_of_the_mean_size": 5.2, "mean_absolute_difference_in_changes_between_members_as_percent_of_their_mean_size": 12.6}}}, {"quantity": "the barrier at the bond with the lowest top, in eV", "methods_and_checks": ["Plane-wave PAW DFT in VASP 6.6.1, at Γ, in periodic amorphous cells with no surface, which a learned potential quenched or annealed and DFT relaxed. The learned potential PET-MAD searched the bonds, and r²SCAN+rVV10 repeated a few. The other methods are single points at its structures. A molecule H–Y splits across a bond M–X, to give M–Y and X–H. It reacts, with no second one to help it, and energies have no zero-point term. A top is a path's highest saddle, and its barrier counts from the lowest minimum found before it, inside the film. A lowest value is among the few bonds that DFT repeated, and a typical one is a mean over about three near the potential's median. Energies over the free gas include the strain of making room in a cell of fixed volume, which a surface would spare, and which can outweigh the bonds' own energies in a dense film or for a large molecule. At a metal, Y usually ends among several cations, of which M is only one and needn't be the nearest, so a film's different bonds can give much the same products. In a silicate X may have no second Si, so that the reaction there cuts no bridge between two Si. These reactions missed our thin check against measurements: the lowest energies of reaction were about 1.1 eV (530%) too low, the measured ones lay between our lowest and typical ones, and one of three orders was wrong. In small molecules all four functionals put such tops about 0.2 eV (15%) under CCSD(T)'s, so their agreement doesn't bound the error. A typical value is also unsure by about 0.2 eV (11 to 27%), from the choice of bonds. In films with a metal, a harder search moved values by up to 0.4 eV (about half their size), and a large molecule's typical ones by far more."], "members": [{"member": "amorphous HfAl₂O₅", "note": "M and X stay bonded.", "r²SCAN+rVV10": 0.53, "r²SCAN": 0.54, "rev-vdW-DF2": 0.41, "PBE0-D3(BJ)": 0.54}, {"member": "amorphous HfO₂", "note": "M and X stay bonded. The path's stretches weren't all joined by saddles' own descents, so it may have a further hump.", "r²SCAN+rVV10": 0.65, "r²SCAN": 0.65, "rev-vdW-DF2": 0.67, "PBE0-D3(BJ)": 0.64}, {"member": "amorphous HfSiO₄", "note": "M and X stay bonded.", "r²SCAN+rVV10": 1.01, "r²SCAN": 1.01, "rev-vdW-DF2": 1.0, "PBE0-D3(BJ)": 0.98}, {"member": "amorphous Hf₂Si₂O₅N₂", "note": "M and X stay bonded. The path's own end is only 0.13 eV under its top, so the way on to the products' lowest form may pass higher.", "r²SCAN+rVV10": 0.91, "r²SCAN": 0.93, "rev-vdW-DF2": 0.94, "PBE0-D3(BJ)": 0.93}, {"member": "amorphous La₂Hf₂O₇", "note": "By the potential, the molecule splits at another bond first at 3 of 16 random bonds, so it may have easier ways to react. It isn't known whether the film goes back to what it was once the gas is taken away.", "r²SCAN+rVV10": 0.11, "r²SCAN": 0.12, "rev-vdW-DF2": 0.1, "PBE0-D3(BJ)": 0.14}], "agreement": {"margin": 0.1, "all methods": {"on_each_member's_sign": {"agree": 4, "disagree": 0, "too_close_to_tell": 1}, "on_each_pair's_order": {"agree": 8, "disagree": 0, "too_close_to_tell": 2}}, "r²SCAN against r²SCAN+rVV10": {"on_each_member's_sign": {"agree": 5, "disagree": 0}, "on_each_pair's_order": {"agree": 9, "disagree": 0, "too_close_to_tell": 1}, "mean_difference": 0.008, "mean_absolute_difference_as_percent_of_the_mean_size": 1.2, "mean_absolute_difference_in_changes_between_members_as_percent_of_their_mean_size": 2.3}, "rev-vdW-DF2 against r²SCAN+rVV10": {"on_each_member's_sign": {"agree": 4, "disagree": 0, "too_close_to_tell": 1}, "on_each_pair's_order": {"agree": 9, "disagree": 0, "too_close_to_tell": 1}, "mean_difference": -0.018, "mean_absolute_difference_as_percent_of_the_mean_size": 5.9, "mean_absolute_difference_in_changes_between_members_as_percent_of_their_mean_size": 15.1}, "PBE0-D3(BJ) against r²SCAN+rVV10": {"on_each_member's_sign": {"agree": 5, "disagree": 0}, "on_each_pair's_order": {"agree": 8, "disagree": 0, "too_close_to_tell": 2}, "mean_difference": 0.004, "mean_absolute_difference_as_percent_of_the_mean_size": 3.1, "mean_absolute_difference_in_changes_between_members_as_percent_of_their_mean_size": 6.9}}}, {"quantity": "the lowest energy of reaction, in eV"}, {"quantity": "a typical top over the free gas, in eV", "methods_and_checks": ["Plane-wave PAW DFT in VASP 6.6.1, at Γ, in periodic amorphous cells with no surface, which a learned potential quenched or annealed and DFT relaxed. The learned potential PET-MAD searched the bonds, and r²SCAN+rVV10 repeated a few. The other methods are single points at its structures. A molecule H–Y splits across a bond M–X, to give M–Y and X–H. It reacts, with no second one to help it, and energies have no zero-point term. A top is a path's highest saddle, and its barrier counts from the lowest minimum found before it, inside the film. A lowest value is among the few bonds that DFT repeated, and a typical one is a mean over about three near the potential's median. Energies over the free gas include the strain of making room in a cell of fixed volume, which a surface would spare, and which can outweigh the bonds' own energies in a dense film or for a large molecule. At a metal, Y usually ends among several cations, of which M is only one and needn't be the nearest, so a film's different bonds can give much the same products. In a silicate X may have no second Si, so that the reaction there cuts no bridge between two Si. These reactions missed our thin check against measurements: the lowest energies of reaction were about 1.1 eV (530%) too low, the measured ones lay between our lowest and typical ones, and one of three orders was wrong. In small molecules all four functionals put such tops about 0.2 eV (15%) under CCSD(T)'s, so their agreement doesn't bound the error. A typical value is also unsure by about 0.2 eV (11 to 27%), from the choice of bonds. In films with a metal, a harder search moved values by up to 0.4 eV (about half their size), and a large molecule's typical ones by far more."], "members": [{"member": "amorphous HfAl₂O₅", "note": "It's over 3 bonds. M and X stay bonded at 3 of them.", "r²SCAN+rVV10": 2.39, "r²SCAN": 2.5, "rev-vdW-DF2": 2.49, "PBE0-D3(BJ)": 2.23}, {"member": "amorphous HfO₂", "note": "It's over 3 bonds. M and X stay bonded at 3 of them. A doubt at one of them: The path's own end is only 0.08 eV under its top, so the way on to the products' lowest form may pass higher. A doubt at one of them: The path's own end is only 0.01 eV under its top, so the way on to the products' lowest form may pass higher.", "r²SCAN+rVV10": 2.26, "r²SCAN": 2.39, "rev-vdW-DF2": 2.34, "PBE0-D3(BJ)": 2.11}, {"member": "amorphous HfSiO₄", "note": "It's over 3 bonds. M and X stay bonded at 3 of them.", "r²SCAN+rVV10": 1.86, "r²SCAN": 1.99, "rev-vdW-DF2": 1.93, "PBE0-D3(BJ)": 1.77}, {"member": "amorphous Hf₂Si₂O₅N₂", "note": "It's over 3 bonds. M and X stay bonded at 3 of them. A doubt at one of them: The path's own end is only 0.19 eV under its top, so the way on to the products' lowest form may pass higher.", "r²SCAN+rVV10": 2.03, "r²SCAN": 2.16, "rev-vdW-DF2": 2.06, "PBE0-D3(BJ)": 1.94}], "agreement": {"margin": 0.1, "all methods": {"on_each_member's_sign": {"agree": 4, "disagree": 0}, "on_each_pair's_order": {"agree": 6, "disagree": 0}}, "r²SCAN against r²SCAN+rVV10": {"on_each_member's_sign": {"agree": 4, "disagree": 0}, "on_each_pair's_order": {"agree": 6, "disagree": 0}, "mean_difference": 0.125, "mean_absolute_difference_as_percent_of_the_mean_size": 5.9, "mean_absolute_difference_in_changes_between_members_as_percent_of_their_mean_size": 3.3}, "rev-vdW-DF2 against r²SCAN+rVV10": {"on_each_member's_sign": {"agree": 4, "disagree": 0}, "on_each_pair's_order": {"agree": 6, "disagree": 0}, "mean_difference": 0.07, "mean_absolute_difference_as_percent_of_the_mean_size": 3.3, "mean_absolute_difference_in_changes_between_members_as_percent_of_their_mean_size": 12.1}, "PBE0-D3(BJ) against r²SCAN+rVV10": {"on_each_member's_sign": {"agree": 4, "disagree": 0}, "on_each_pair's_order": {"agree": 6, "disagree": 0}, "mean_difference": -0.122, "mean_absolute_difference_as_percent_of_the_mean_size": 5.7, "mean_absolute_difference_in_changes_between_members_as_percent_of_their_mean_size": 14.8}}}, {"quantity": "a typical energy of reaction, in eV", "methods_and_checks": ["Plane-wave PAW DFT in VASP 6.6.1, at Γ, in periodic amorphous cells with no surface, which a learned potential quenched or annealed and DFT relaxed. The learned potential PET-MAD searched the bonds, and r²SCAN+rVV10 repeated a few. The other methods are single points at its structures. A molecule H–Y splits across a bond M–X, to give M–Y and X–H. It reacts, with no second one to help it, and energies have no zero-point term. A top is a path's highest saddle, and its barrier counts from the lowest minimum found before it, inside the film. A lowest value is among the few bonds that DFT repeated, and a typical one is a mean over about three near the potential's median. Energies over the free gas include the strain of making room in a cell of fixed volume, which a surface would spare, and which can outweigh the bonds' own energies in a dense film or for a large molecule. At a metal, Y usually ends among several cations, of which M is only one and needn't be the nearest, so a film's different bonds can give much the same products. In a silicate X may have no second Si, so that the reaction there cuts no bridge between two Si. These reactions missed our thin check against measurements: the lowest energies of reaction were about 1.1 eV (530%) too low, the measured ones lay between our lowest and typical ones, and one of three orders was wrong. In small molecules all four functionals put such tops about 0.2 eV (15%) under CCSD(T)'s, so their agreement doesn't bound the error. A typical value is also unsure by about 0.2 eV (11 to 27%), from the choice of bonds. In films with a metal, a harder search moved values by up to 0.4 eV (about half their size), and a large molecule's typical ones by far more."], "members": [{"member": "amorphous HfAl₂O₅", "note": "It's over 3 bonds. M and X stay bonded at 3 of them.", "r²SCAN+rVV10": 1.93, "r²SCAN": 2.05, "rev-vdW-DF2": 2.04, "PBE0-D3(BJ)": 1.73}, {"member": "amorphous HfO₂", "note": "It's over 3 bonds. M and X stay bonded at 3 of them.", "r²SCAN+rVV10": 1.87, "r²SCAN": 2.0, "rev-vdW-DF2": 1.97, "PBE0-D3(BJ)": 1.69}, {"member": "amorphous HfSiO₄", "note": "It's over 3 bonds. M and X stay bonded at 3 of them.", "r²SCAN+rVV10": 1.34, "r²SCAN": 1.47, "rev-vdW-DF2": 1.4, "PBE0-D3(BJ)": 1.24}, {"member": "amorphous Hf₂Si₂O₅N₂", "note": "It's over 3 bonds. M and X stay bonded at 3 of them.", "r²SCAN+rVV10": 1.41, "r²SCAN": 1.54, "rev-vdW-DF2": 1.47, "PBE0-D3(BJ)": 1.27}], "agreement": {"margin": 0.1, "all methods": {"on_each_member's_sign": {"agree": 4, "disagree": 0}, "on_each_pair's_order": {"agree": 4, "disagree": 0, "too_close_to_tell": 2}}, "r²SCAN against r²SCAN+rVV10": {"on_each_member's_sign": {"agree": 4, "disagree": 0}, "on_each_pair's_order": {"agree": 4, "disagree": 0, "too_close_to_tell": 2}, "mean_difference": 0.127, "mean_absolute_difference_as_percent_of_the_mean_size": 7.8, "mean_absolute_difference_in_changes_between_members_as_percent_of_their_mean_size": 1.3}, "rev-vdW-DF2 against r²SCAN+rVV10": {"on_each_member's_sign": {"agree": 4, "disagree": 0}, "on_each_pair's_order": {"agree": 4, "disagree": 0, "too_close_to_tell": 2}, "mean_difference": 0.0825, "mean_absolute_difference_as_percent_of_the_mean_size": 5.0, "mean_absolute_difference_in_changes_between_members_as_percent_of_their_mean_size": 8.5}, "PBE0-D3(BJ) against r²SCAN+rVV10": {"on_each_member's_sign": {"agree": 4, "disagree": 0}, "on_each_pair's_order": {"agree": 4, "disagree": 0, "too_close_to_tell": 2}, "mean_difference": -0.155, "mean_absolute_difference_as_percent_of_the_mean_size": 9.5, "mean_absolute_difference_in_changes_between_members_as_percent_of_their_mean_size": 15.2}}}]}